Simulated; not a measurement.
{"formula": "Sr2Au4Sn3Bi", "space_group": "P-4m2", "property": "Mössbauer parameters", "of": {"nucleus": "119Sn"}, "method": {"name": "r²SCAN", "program": "dft", "known_error": "In our tests its isomer shifts missed 27 measured ones by 0.12 mm/s on average, and its splittings were typically a quarter off, and too large for tin(II)."}, "notes": ["The parameters are for atoms at rest. Velocities are for the γ ray of 23.87 keV. The splitting has the sign of eQVzz, for the excited level's tabulated quadrupole moment Q of −132 mb (Stone, IAEA, INDC(NDS)-0833, 2021). A site's number counts its element's sites in the structure's order.", "The isomer shift is against CaSnO₃ or SnO₂, from the density at the nucleus by a straight line that is fitted to the measured shifts of 27 sites. How well it ranks similar crystals hasn't been tested.", "Spin–orbit coupling is left out, which can move the gradients at and beside Au, Sn and Bi. In our tests it moved some heavy elements' by next to nothing, and Bi's in Bi₂Se₃ by over half."], "structure": {"cell": {"a": 4.764, "c": 11.439}, "sites": [["Sr", "2g", 0, 0.5, 0.2344], ["Au", "1a", 0, 0, 0], ["Au", "1b", 0.5, 0.5, 0], ["Au", "2g", 0, 0.5, 0.6451], ["Sn", "1c", 0.5, 0.5, 0.5], ["Sn", "2g", 0, 0.5, 0.8768], ["Bi", "1d", 0, 0, 0.5]], "relaxed_in": "r²SCAN", "starting_structure": "a calculated one from the Alexandria database"}, "values": {"sites": {"Sn1": {"isomer_shift_mm_per_s": 2.42, "quadrupole_splitting_mm_per_s": 0.86, "Vzz_1e21_V_per_m2": -10.4, "asymmetry": 0, "Vzz_axis": "along c"}, "Sn2": {"isomer_shift_mm_per_s": 1.83, "quadrupole_splitting_mm_per_s": 0.05, "Vzz_1e21_V_per_m2": -0.55, "asymmetry": 0.63, "Vzz_axis": "at right angles to c"}}, "mean_isomer_shift_mm_per_s": 2.02}, "ground_state": {"method": "r²SCAN", "program": "dft", "energy_above_hull_meV_per_atom": 14, "magnetic_order": "none"}, "notes_on_the_results": {"notes": ["At Sn2, a coarser mesh of k-points changes the quadrupole splitting by 0.01 mm/s.", "By Löwdin's projections, Sn1's valence shell holds 1.63 s and 2.78 p electrons, of which the p orbital along the axis of Vzz holds 1.07 electrons, and the two across it 0.86 each on average; Sn2's valence shell holds 1.47 s and 3.08 p electrons, of which the p orbital along the axis of Vzz holds 1.04 electrons, and the two across it 1.02 each on average. These counts move charge from anions to cations, so they compare only between sites with like neighbours, and to about 0.03 electron. In our tests such counts followed large changes of a gradient, but not always those of about 10%. In a few test crystals an s electron was worth about +3.6 mm/s of shift, and a p electron −0.4."]}, "run_times": {"this_property": ["r²SCAN single point with electric field gradients, 2 runs (10 atoms): 19 s (726 k-points) and 28 s (1,440 k-points) on 16 vCPUs (AMD EPYC).", "r²SCAN single point (10 atoms, 384 k-points): 47 s on 4 vCPUs (AMD EPYC).", "Together these used 16 vCPU-minutes."]}}